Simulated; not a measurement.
{"formula": "PbS", "space_group": "Fm-3m", "property": "point defect", "of": {"defect": "interstitial S"}, "method": {"name": "r²SCAN+rVV10 supercell at one k-point, searched from several starting structures in PBEsol, corrected for its size, and set against HSE06's band edges, with the energies of the states that are stable or nearly so from a larger supercell of 128 atoms", "program": "VASP 6.6.1, with our DFT code for the band edges and the permittivity, and pydefect 0.10.1 for the correction", "known_error": "This sort of defect wasn't checked systematically, but donors' levels deeper than 0.1 eV were 0.4 eV from measured ones on average, and anion vacancies' 0.6 eV; formation energies were 0.5 eV off for Schottky and Frenkel pairs, nearly all in halides, and a like calculation of neutral oxygen vacancies was 0.8 eV off; those tests had no larger supercell."}, "notes": ["Charges from 0 to −2 were calculated, in a supercell of 54 atoms whose images lie 12.6 Å apart. There, at one mean-value k-point, away from Γ, VASP relaxed seven defect structures with PBEsol, and then, with r²SCAN+rVV10, the best at each charge that the defect held. A relaxation stops, often at its first step in the second functional, once it is predicted to gain under 4 meV more in the first or 8 meV in the second, and that gain is counted. One that runs out of steps may have up to 50 meV left. The size correction (after Kumagai and Oba) uses a static permittivity of over 200.", "Only the nearest neighbours are listed, so longer bonds may be left out.", "The remaining notes are on the crystal's structure and ground state.", "The ground state's two gaps alone don't show whether spin–orbit coupling has inverted the bands.", "Without spin–orbit coupling, the gap in r²SCAN+rVV10 of a compound of Pb, Bi or Po can be far wider than the real one, as it is in PbTe and Bi₂Te₃.", "With spin–orbit coupling a gap in r²SCAN+rVV10 is usually too narrow, unless the bands are inverted, so it needn't be nearer the real one than the gap without."], "caution": "Some of these results are doubtful; see the notes after them.", "values": {"host_band_gap_eV": 0.81, "stable_charges": [0], "further_charges_may_be_stable": true, "transition_levels": [], "formation_energy_with_fermi_level_at_valence_band_top_eV": {"0": 1.68, "-2": 3.33}, "formation_energy_with_fermi_level_in_mid_gap_eV": 1.68, "growth_for_these_energies": {"favours_the_defect": "most", "chemical_potentials_from_elements_at_0_K_eV": {"S": 0.0}, "in_equilibrium_with": ["elemental S"]}, "opposite_growth": {"chemical_potentials_from_elements_at_0_K_eV": {"S": -1.34}, "in_equilibrium_with": ["elemental Pb"], "adds_to_formation_energy_eV": 1.34}}, "structure": {"cell": {"a": 5.941}, "sites": [["Pb", "4a", 0, 0, 0], ["S", "4b", 0.5, 0.5, 0.5]], "relaxed_in": "r²SCAN+rVV10", "starting_structure": "a measured one from the Crystallography Open Database"}, "ground_state": {"method": "r²SCAN+rVV10", "program": "our DFT code", "energy_above_hull_meV_per_atom": 0, "magnetic_order": "none"}, "notes_on_the_results": {"notes": ["Aligned by the mean electrostatic potential, HSE06's valence-band top lies 0.16 eV below r²SCAN+rVV10's, and its conduction-band bottom 0.06 eV above r²SCAN+rVV10's, whose gap is 0.59 eV with the supercell's settings. These values leave out spin–orbit coupling, which narrows the ground state's gap by 0.48 eV. Unless it is said below, a deep level stays put while those edges move, so its depth changes by that edge's shift.", "With r²SCAN+rVV10, VASP also relaxed the states that are stable or nearly so in a larger supercell, of 128 atoms whose images lie 16.8 Å apart, and corrected them likewise. That changed their energies by +0.25 eV at 0 and +0.05 eV at −2. The results include those changes, while the structures and any other state's energy are the first cell's. Counting from the valence-band top, the first cell alone gave no level in the gap. A still larger cell might move the formation energy by up to as much again, either way.", "The defect is neutral at every Fermi level, with no level in the gap. No negative state was found to be stable in the gap (though the crossing (0/−2) lies only 0.02 eV inside the conduction band).", "At a charge of 0, it has 1 S at 2.02 Å, and one S atom has moved 0.9 Å away from it.", "At a charge of −2 it or the atoms near it can rearrange, but the best such structure that was found misses being stable by 0.04 eV where it comes nearest: it has 4 Pb at 2.67 Å and 4 S at 3.02 Å.", "No run was made at a positive charge, since the search stops where PBEsol shows no level of the defect's own for more holes, so such a state isn't ruled out. Not every starting structure settled in the search for a distortion that traps a hole at a charge of −2, so a lower state at a charge of −1 may have been missed."]}, "run_times": {"this_property": ["Our DFT code, r²SCAN single point, 2 runs (2 atoms): 3 s (6×6×6 k-mesh) and 3 s (9×9×9 k-mesh) on 4 vCPUs.", "Our DFT code, r²SCAN single point with band energies, 3 runs (2 atoms): from 2 s (432 k-points, bands at 12 k-points) to 4 s (7×7×7 k-mesh, bands at 4 k-points) on 4 vCPUs (AMD EPYC), summing to 10 s.", "Our DFT code, HSE06 single point with band energies (2 atoms, 7×7×7 k-mesh, bands at 1 k-point): 10 s on 16 vCPUs (AMD EPYC).", "Our DFT code, r²SCAN DFPT Γ-point phonons, permittivity and Born charges with their ground state (2 atoms, 9×9×9 k-mesh, 9×9×9 k-mesh for the density and further k-points of its own for the field's response): 24 s on 4 vCPUs (AMD EPYC).", "Our DFT code, r²SCAN DFPT Γ-point phonons with their ground state (2 atoms, 14×14×14 k-mesh): 8 s on 16 vCPUs (AMD EPYC).", "pydefect, finite-size charge corrections, 5 runs: 1 to 3 s each on 4 vCPUs, summing to 10 s.", "Its runs, timed or not, include those on the perfect crystal, and any on an element, but not those behind its hull of competing phases."]}}